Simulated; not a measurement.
{"formula": "BaSn2O3", "space_group": "C2/m", "property": "band gap under pressure", "method": {"name": "r²SCAN+rVV10, from cells of slightly less and more volume with the shape and atoms relaxed, at 0 K", "program": "dft", "known_error": "In our tests of r²SCAN on nine mostly stiff crystals without moments, the gap's dE/d ln V was on average 1.0 eV from the measured one and its dE/dP 7 meV per GPa, though a soft crystal's error per GPa can be many times that."}, "notes": ["The slopes leave out spin–orbit coupling, which can change them."], "caution": "Some of these results are doubtful; see the notes after them.", "structure": {"cell": {"a": 10.426, "b": 5.824, "c": 7.889, "beta": 101.26}, "sites": [["Ba", "4i", 0.1813, 0, 0.1084], ["Sn", "4i", 0.1266, 0, 0.6527], ["Sn", "4i", 0.4455, 0, 0.6823], ["O", "4i", 0.3026, 0, 0.8373], ["O", "8j", 0.0616, 0.2419, 0.8102]], "relaxed_in": "r²SCAN+rVV10", "starting_structure": "a calculated one from the Open Quantum Materials Database"}, "values": {"gap_slope_with_pressure_meV_per_GPa": null, "gap_slope_with_log_volume_eV": null, "least_direct_gap_slope_with_log_volume_eV": null, "hydrostatic_bulk_modulus_GPa": null}, "ground_state": {"method": "r²SCAN+rVV10", "program": "dft", "energy_above_hull_meV_per_atom": 145, "band_gap_eV": 0.36, "band_gap_with_spin_orbit_eV": 0.36, "magnetic_order": "none"}, "notes_on_the_results": {"notes": ["Under pressure the structure rearranges, with atoms moving by up to 0.07 Å, so the numbers that follow may be far off, and don't count as results. With 1% less and more volume (steps of 0.01 in ln V), and the shape and atoms relaxed, the pressure changes by +0.35 and −0.28 GPa, which is a bulk modulus of 31.5 GPa. Each 1% of volume changes a by 0.10%, b by 0.12% and c by 0.75%, and the angles too. The r²SCAN+rVV10 gap changes by −110 meV when squeezed and by +119 meV when stretched, so dE/d ln V is 11.45 eV and dE/dP is −363.8 meV per GPa. The least direct gap changes by −109 meV when squeezed and by +117 meV when stretched, so its dE/d ln V is 11.30 eV and its dE/dP is −359.2 meV per GPa.", "Its elastic constants didn't settle whether the structure is mechanically stable, and these results are for it with its symmetry kept.", "The remaining notes are on the crystal's structure and ground state.", "The crystal's relaxation began in space group C2 with 12 atoms in the primitive cell, and ended within 0.03 Å of the higher symmetry of space group C2/m.", "Another structure of this formula, one from OQMD in space group C2/c, lies 33 meV per atom below the crystal.", "In r²SCAN+rVV10, a gap as narrow as this crystal's is often half the real one, or less."]}, "run_times": {"this_property": ["r²SCAN+rVV10 relaxation in a fixed cell, 9 runs (12 atoms, 192 k-points): from 10 s (1 step) to 42 s (6 steps) on 16 vCPUs (AMD EPYC), summing to 4.4 min.", "r²SCAN+rVV10 single point with band energies, 3 runs (12 atoms, 108 k-points, bands at 60 k-points): 13 to 15 s each on 16 vCPUs (AMD EPYC), summing to 42 s.", "Together these used 82 vCPU-minutes."]}}